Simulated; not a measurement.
{"formula": "CaP3", "space_group": "C2/m", "property": "optical response and colour of a metal", "method": {"name": "r²SCAN", "program": "dft", "known_error": "In our tests on 21 metals, its reflectance near 633 nm missed the measured one by 4 percentage points in the median, but by 19 to 28 in copper, TiN and AuAl₂, and in an earlier test by 38 in VN."}, "notes": ["The spectrum is that of independent particles, without local fields or spin–orbit coupling. The free electrons' damping isn't calculated, but taken as 0.1 eV. The transitions between bands are smeared by 0.1 eV, and their lifetimes, which would smooth peaks and dips, are left out.", "A reflectance is a flat surface's at normal incidence, and the colour is that of its mirror reflection in daylight. They and ε are means over polarisations. The film is free-standing and has that mean ε, and the sunlight is AM1.5G. The sphere is far smaller than the wavelength, and a value for a range is a mean over photon energy."], "caution": "Some of these results are doubtful; see the notes after them.", "structure": {"cell": {"a": 8.655, "b": 7.243, "c": 5.62, "beta": 112.94}, "sites": [["Ca", "4i", 0.1629, 0, 0.3602], ["P", "4i", 0.4961, 0, 0.1977], ["P", "8j", 0.1413, 0.2452, 0.8107]], "relaxed_in": "r²SCAN", "starting_structure": "a guess, made by putting other elements into another crystal's structure, and relaxing or resizing it with learned potentials"}, "values": {"unscreened_plasma_energy_of_free_electrons_eV": null, "polarisation_of_plasmon_and_onset": "none, as they are those of the mean ε", "lowest_plasmon_eV": null, "interband_onset_eV": null, "reflectance_percent": {"450 nm": 39, "550 nm": 36, "633 nm": 35, "650 nm": 35}, "permittivity_at_633_nm": {"ε1": 14, "ε2": 4.4}, "interband_ε2": {"0.5 eV": 1.8, "0.75 eV": 1.2, "1 eV": 1.2, "1.25 eV": 1.4, "1.5 eV": 2.4, "2 eV": 4.5, "3 eV": 11, "5 eV": 13}, "colour_CIELAB": {"L*": 66, "a*": 0, "b*": -4, "C*": 4}, "sunlight_absorbed_by_an_opaque_piece_percent": 66, "daylight_through_a_10_nm_film_percent": 45, "width_of_hyperbolic_range_eV": 0.0, "absorption_of_a_small_sphere_in_water_um2_per_um3": {"400 to 700 nm": 5.4, "700 to 1350 nm": 0.97}, "mean_interband_ε2_from_800_to_2500_nm": 1.4}, "ground_state": {"method": "r²SCAN", "program": "dft", "energy_above_hull_meV_per_atom": 0, "magnetic_order": "none"}, "notes_on_the_results": {"notes": ["In this method it is a semimetal, whose few free carriers depend on how the Fermi level is smeared. Their plasma energy comes out about 0.3 eV (0.4 along b, 0.3 at 14° from c and 0.2 at 37° from a), which is too rough to count as a value, and the plasmon gets none either.", "Up to 8 eV, the mean ε₂ of the transitions between bands has a local peak of 15 at 4.3 eV. It is already over 1 at 0.3 eV, the lowest energy that is looked at, so no onset is given.", "The absorption of a small sphere of it in water has no strong, clear peak between 0.5 and 5 eV, but rises to 35 μm² per μm³ by 5 eV. The sphere's plasmon needs ε₁ near −3.5 and a small ε₂.", "From 5.05 eV to 5.88 eV, ε₁ is negative for one polarisation and positive for another. But to count as hyperbolic it has to be larger in size than ε₂ in both, and no such range is 0.05 eV wide. Within that stretch it comes nearest at 5.70 eV, where ε is −1.9 + 11i along b and 1.8 + 11i at 28° from a.", "The remaining notes are on the crystal's structure and ground state.", "The ground state's bands, in r²SCAN, touch or overlap only slightly, and that functional can close a real gap."]}, "run_times": {"this_property": ["r²SCAN single point with independent-particle optics (8 atoms, 245 k-points, 57 empty bands, k·p interpolation between the k-points): 17 min on 4 vCPUs (AMD EPYC)."]}}